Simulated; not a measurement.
{"material": "amorphous Sn₆₆Si₂₇Zn₇ oxide", "family": "amorphous oxide semiconductors", "design": {"base": "Sn", "second": "Zn", "second_percent": 7, "third": "Si", "third_percent": 27, "fourth": null, "fourth_percent": 0}, "nominal_atomic_percent": {"O": 65.87, "Si": 9.22, "Sn": 22.53, "Zn": 2.39}, "method": "One cell of this glass, which learned potentials quenched from the melt and DFT then relaxed. One cell's values scatter about the glass's. Springs kept the hot anions from pairing. So fast a quench leaves more disorder than a real glass has, and the composition may really crystallise or unmix. VASP then calculated the cells in r²SCAN+rVV10 at one k-point, without spin. A learned potential proposes how the ions follow a strain or a field, and directions in which it slides are pinned. That can leave one cell's modulus a fifth too high. The moduli are Voigt's averages, an upper bound. Neighbours are counted within 1.32 times the cation's usual distance to its three nearest anions, and their means are over the cations. The mean bond length averages each kind of bond's median. The formation energy is from the elements' crystals and molecules, with no correction. The electrons' responses are plain r²SCAN's. The spectrum is of independent electrons on a finer mesh, with the empty bands raised by HSE06's shift. Tauc's line is fitted where α is 30,000 to 200,000 per cm, and no gap is given where it ends well below the cells' lowest transitions. The index is at 633 nm, from ε∞ in a finite field, with that spectrum's dispersion.", "check_against_measurements": {"summary": "Against measurements on dense films and bulk glasses of oxides and oxynitrides, this method's mean error, and its root-mean-square error in a change, were: density 1% low and 5% (45 cases); Young's modulus 18% low and 21% (29 cases); index 1% high and 3% (34 cases); dielectric constant κ 3% low and 37% (76 cases); Tauc gap 13% low and 23% (31 cases, and 1 with no value). Over amorphous materials of all sorts, they were 1% high and 2% for 50 bond lengths, and 1% high and 13% for 53 coordination numbers. No formation energy or thermal conductivity was compared.", "properties": {"density": {"bar": "met", "least_change_taken_as_resolved": "12%"}, "Young's modulus": {"bar": "missed, with an error in a change of 21% (23% among films), against a bar of 11% and 64% for predicting no change", "least_change_taken_as_resolved": "26%"}, "refractive index": {"bar": "missed, with an error in a change of 4.1% among films, against a bar of 3.5% and 19% for predicting no change", "least_change_taken_as_resolved": "7%"}, "dielectric constant κ": {"bar": "missed, with an error in a change of 37% (45% among films), against a bar of 15% and 90% for predicting no change", "least_change_taken_as_resolved": "57%"}, "mean bond length": {"bar": "missed, with an error in a change of 2.7% among films, against a bar of 2% and 22% for predicting no change", "least_change_taken_as_resolved": "4%"}, "mean coordination number": {"bar": "missed, with an error in a change of 13% (15% among films), against a bar of 10% and 69% for predicting no change", "least_change_taken_as_resolved": "17%"}}}, "atoms_in_the_cell": {"O": 64, "Si": 9, "Sn": 22, "Zn": 2}, "density_g_per_cm3": 5.386, "youngs_modulus_gpa": 100.123, "mean_coordination": 5.121, "mean_bond_length_angstrom": 1.967, "formation_energy_ev_per_atom": -2.037, "bulk_modulus_gpa": 100.743, "shear_modulus_gpa": 37.517, "failures": [], "structure_from_the_learned_potential": {"cubic_cell_side_angstrom": 10.749, "positions_angstrom": {"O": [[4.892, 2.107, 1.297], [5.792, 9.134, 4.225], [1.227, 2.555, 9.349], [4.462, 4.561, 0.923], [4.561, 4.091, 5.533], [8.143, 8.667, 9.227], [4.15, 9.925, 5.957], [2.766, 7.791, 10.034], [2.558, 6.402, 2.777], [8.597, 2.869, 8.299], [10.374, 8.651, 0.341], [6.217, 0.344, 10.618], [0.65, 1.866, 3.632], [2.374, 9.091, 3.088], [7.506, 5.835, 0.172], [1.148, 10.487, 9.135], [5.87, 2.81, 9.21], [4.458, 6.053, 9.84], [5.82, 2.253, 3.791], [5.39, 8.345, 10.014], [6.432, 6.558, 5.544], [2.533, 0.937, 7.167], [6.658, 8.955, 7.117], [4.468, 10.424, 8.526], [4.411, 7.749, 2.008], [6.243, 4.756, 3.595], [1.29, 4.942, 8.337], [0.269, 4.833, 3.744], [3.486, 0.136, 0.275], [2.354, 2.759, 0.977], [3.741, 3.716, 3.152], [7.002, 7.016, 2.85], [0.059, 8.19, 7.8], [4.947, 1.475, 6.496], [10.08, 6.051, 9.713], [9.152, 2.073, 5.167], [0.801, 0.294, 1.329], [3.331, 0.924, 3.827], [7.161, 3.328, 0.509], [8.667, 6.575, 7.397], [9.928, 3.448, 0.31], [4.161, 7.582, 7.628], [7.119, 0.556, 5.124], [9.413, 10.601, 7.263], [8.691, 3.472, 3.029], [9.56, 6.155, 1.933], [1.82, 3.946, 5.616], [7.056, 3.228, 6.225], [6.353, 5.072, 8.118], [3.741, 7.364, 4.769], [0.04, 7.403, 4.081], [0.35, 2.05, 6.771], [3.618, 3.592, 8.251], [10.007, 4.602, 6.502], [7.908, 8.845, 1.153], [0.779, 9.821, 5.388], [5.312, 10.481, 2.195], [8.632, 5.809, 4.395], [7.144, 0.671, 8.287], [10.364, 9.856, 3.188], [9.15, 0.703, 10.415], [8.057, 0.459, 2.296], [8.998, 8.746, 5.306], [1.603, 5.477, 0.647]], "Si": [[10.382, 8.934, 4.529], [3.765, 3.208, 1.568], [7.038, 6.089, 4.138], [4.205, 7.575, 9.21], [9.999, 6.084, 3.536], [4.031, 0.296, 7.147], [3.265, 7.798, 3.304], [5.125, 3.711, 4.1], [4.922, 0.563, 0.844]], "Sn": [[6.275, 8.724, 2.307], [0.659, 0.08, 7.189], [8.127, 1.408, 6.748], [5.185, 8.08, 5.961], [3.306, 6.344, 0.825], [0.053, 3.178, 4.961], [6.312, 9.756, 9.016], [8.83, 7.411, 10.733], [8.605, 4.44, 1.342], [1.558, 0.162, 3.323], [10.638, 6.2, 7.726], [5.276, 3.359, 7.268], [1.812, 1.091, 10.578], [8.109, 4.618, 7.228], [7.861, 1.811, 3.641], [1.938, 3.116, 7.451], [7.643, 1.86, 9.908], [0.655, 4.341, 10.209], [5.939, 4.642, 10.125], [5.112, 0.326, 4.438], [8.679, 8.637, 7.252], [9.542, 10.338, 1.268]], "Zn": [[2.32, 4.982, 4.072], [1.012, 8.648, 9.737]]}}, "structure_relaxed_by_dft": {"cubic_cell_side_angstrom": 10.741, "positions_angstrom": {"O": [[4.887, 2.106, 1.298], [5.794, 9.123, 4.223], [1.221, 2.556, 9.345], [4.457, 4.559, 0.928], [4.557, 4.097, 5.536], [8.137, 8.658, 9.219], [4.145, 9.916, 5.95], [2.764, 7.788, 10.038], [2.549, 6.395, 2.768], [8.593, 2.887, 8.294], [10.367, 8.639, 0.335], [6.224, 0.345, 10.614], [0.655, 1.858, 3.643], [2.386, 9.089, 3.094], [7.488, 5.835, 0.171], [1.157, 10.482, 9.124], [5.859, 2.803, 9.206], [4.459, 6.049, 9.831], [5.81, 2.251, 3.788], [5.39, 8.344, 10.017], [6.433, 6.545, 5.552], [2.53, 0.939, 7.149], [6.648, 8.955, 7.108], [4.468, 10.424, 8.521], [4.412, 7.735, 2.007], [6.235, 4.756, 3.589], [1.293, 4.947, 8.322], [0.271, 4.82, 3.741], [3.486, 0.136, 0.267], [2.347, 2.745, 0.985], [3.735, 3.718, 3.154], [7.012, 7.015, 2.852], [0.084, 8.183, 7.786], [4.947, 1.476, 6.487], [10.058, 6.039, 9.69], [9.147, 2.067, 5.153], [0.798, 0.295, 1.333], [3.329, 0.931, 3.82], [7.145, 3.321, 0.518], [8.659, 6.579, 7.39], [9.894, 3.458, 0.301], [4.16, 7.594, 7.626], [7.111, 0.55, 5.124], [9.408, 10.593, 7.243], [8.673, 3.467, 3.028], [9.554, 6.154, 1.932], [1.827, 3.932, 5.612], [7.054, 3.23, 6.21], [6.348, 5.072, 8.12], [3.744, 7.335, 4.764], [0.053, 7.389, 4.093], [0.333, 2.046, 6.775], [3.609, 3.574, 8.251], [10.0, 4.599, 6.495], [7.9, 8.838, 1.152], [0.783, 9.823, 5.374], [5.306, 10.474, 2.199], [8.631, 5.794, 4.398], [7.148, 0.679, 8.282], [10.349, 9.834, 3.176], [9.161, 0.709, 10.411], [8.054, 0.462, 2.285], [8.987, 8.731, 5.3], [1.611, 5.456, 0.63]], "Si": [[10.375, 8.924, 4.525], [3.757, 3.202, 1.573], [7.036, 6.08, 4.139], [4.203, 7.572, 9.209], [9.997, 6.078, 3.534], [4.027, 0.297, 7.138], [3.263, 7.785, 3.3], [5.118, 3.71, 4.1], [4.921, 0.564, 0.843]], "Sn": [[6.262, 8.712, 2.303], [0.662, 0.077, 7.181], [8.127, 1.412, 6.74], [5.181, 8.07, 5.953], [3.303, 6.337, 0.821], [0.052, 3.175, 4.959], [6.31, 9.753, 9.009], [8.818, 7.404, 10.727], [8.579, 4.442, 1.35], [1.559, 0.16, 3.324], [10.631, 6.199, 7.707], [5.271, 3.357, 7.265], [1.807, 1.087, 10.572], [8.095, 4.628, 7.21], [7.847, 1.805, 3.638], [1.927, 3.111, 7.447], [7.65, 1.865, 9.903], [0.636, 4.341, 10.189], [5.928, 4.633, 10.119], [5.105, 0.324, 4.436], [8.665, 8.635, 7.245], [9.537, 10.321, 1.265]], "Zn": [[2.321, 4.979, 4.074], [1.017, 8.639, 9.727]]}}, "run_times": ["melt and quench on the learned potential PET-MAD-S 1.6, 6 runs (97 to 100 atoms): 6,099 to 15,128 s each on 4 vCPUs (AMD EPYC).", "r²SCAN+rVV10 relaxation in VASP, 6 runs (97 to 100 atoms): 580 to 4,033 s each on 16 vCPUs (AMD EPYC, Intel Xeon).", "r²SCAN response to a field in VASP, 4 runs (97 to 100 atoms): 1,226 to 1,614 s each on 16 vCPUs (Intel Xeon).", "r²SCAN response to a field in VASP (again, by damped steps, as the Born charges had missed their sum rule) (97 atoms): 4,106 s on 16 vCPUs (AMD EPYC).", "r²SCAN+rVV10 force constants in VASP, 4 runs (97 to 100 atoms): 1,175 to 1,852 s each on 16 vCPUs (AMD EPYC, Intel Xeon).", "r²SCAN+rVV10 elastic constants in VASP, 6 runs (97 to 100 atoms): 1,914 to 2,726 s each on 16 vCPUs (AMD EPYC, Intel Xeon).", "HSE06 levels in VASP, 4 runs (97 to 100 atoms): 169 to 337 s each on 16 vCPUs (AMD EPYC, Intel Xeon).", "r²SCAN optical spectrum in VASP, 4 runs (97 to 100 atoms): 1,062 to 1,299 s each on 16 vCPUs (AMD EPYC, Intel Xeon)."]}